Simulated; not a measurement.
{"formula": "K2UCl5", "space_group": "Pnma", "property": "Bader charges", "method": {"name": "r²SCAN+U (U = 1 eV on uranium), with Bader's analysis of the density", "program": "our DFT code", "known_error": "In our tests on over 100 crystals, our DFT code's and VASP's mean charges of an element differed by 0.01 e in the median, and by about 0.3 e at most, in perchlorates, where our DFT code's match a calculation with all the electrons."}, "notes": ["A Bader charge is not an oxidation state: in a salt it's usually smaller, and in an alloy it also counts how the atoms share the space.", "Our own script averages the atoms' charges, and gives any maximum of the density on a bond between two like atoms of a non-metal or metalloid to those atoms.", "The values leave out spin–orbit coupling.", "The remaining notes are on the crystal's structure and ground state.", "The ground state's moments on uranium are the spins alone, without the orbital moments that spin–orbit coupling brings. The real moments on uranium, and their order, may be quite different, or they may vanish.", "In our tests on UO₂, CeO₂ and CeF₃, the gap in r²SCAN+U was about 1 to 3 eV too narrow (against the measured gaps in Chen and Kaltsoyannis, J. Phys. Chem. C 126, 11426, 2022; Lukens et al., Chemical Science, 2023; and Itoh et al., Journal of Luminescence, 2009).", "With spin–orbit coupling a gap in r²SCAN+U is usually too narrow, so it needn't be nearer the real one than the gap without.", "r²SCAN+U can choose the wrong magnetic order, or give one to a crystal that really has none."], "caution": "The crystal's structure or ground state is in some doubt; see the notes after the results.", "structure": {"cell": {"a": 12.808, "b": 8.807, "c": 8.019}, "sites": [["K", "8d", 0.1724, 0.0044, 0.0452], ["U", "4c", 0.0049, 0.25, 0.5764], ["Cl", "4c", 0.0069, 0.25, 0.9292], ["Cl", "4c", 0.1804, 0.25, 0.3669], ["Cl", "4c", 0.2927, 0.25, 0.8286], ["Cl", "8d", 0.0827, 0.5434, 0.6631]], "relaxed_in": "r²SCAN+U (U = 1 eV on uranium)", "starting_structure": "a calculated one from the Materials Project"}, "values": {"mean_charges_e": {"K": 0.87, "U": 2.14, "Cl": -0.78}, "mean_basin_volumes_Å3": {"K": 21.0, "U": 21.4, "Cl": 32.5}}, "ground_state": {"method": "r²SCAN+U", "program": "our DFT code", "energy_above_hull_meV_per_atom": 0, "magnetic_order": "ferromagnetic", "kind_of_order_is_decided_in_this_method": false}, "notes_on_the_results": {"notes": ["The remaining notes are on the crystal's structure and ground state.", "The magnetic order is undecided, since the lowest states are too close to rank with confidence.", "The ground state's band edges weren't searched for again with spin–orbit coupling, so its gap with that may be too wide."]}, "run_times": {"this_property": ["Our DFT code, r²SCAN+U single point with Bader charges (32 atoms, 48 k-points, spin-polarised): 2.3 min on 16 vCPUs (AMD EPYC)."]}}